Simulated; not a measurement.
{"formula": "PaTl3Po4", "space_group": "Cmmm", "property": "orbital make-up of the electronic states", "method": {"name": "r²SCAN+rVV10, with Löwdin's projections of the states", "program": "our DFT code", "known_error": "In our tests on 61 crystals, our DFT code and VASP agreed within 0.05 eV on a centre and 1 point on a share nine times in ten, but another choice of orbitals often changes a share by 10 to 60% of itself, and typically moves a centre by 0.1 eV, or by 0.3 for an early metal's d and 0.7 for a metal's p."}, "notes": ["Our DFT code projects the states on free atoms' orbitals, made orthogonal by Löwdin's method, and our own script averages over energy, so counts and shares are approximate.", "A shell's centre is the mean energy of the middle 80% of its filled states, over all its element's atoms, and its marks are the means around their 10% and 90% points. Its count includes its share of the bonds, so a formally empty shell has one too.", "Energies are from the valence-band top, and states are counted down to −12 eV, or −17 for Pa 6d, Tl 6s, Tl 6p and Po 6p. A shell may have gaps between its marks, so its centre is a mean and needn't be a level. Weight in a distant band can pull a mark far out, and the centre too.", "In reality the 5f states of Pa are much changed by spin–orbit coupling and by correlation, which are left out, so their figures are only a rough guide.", "The shares of the highest filled and the lowest empty state are means over any states that are degenerate with them. Those within 0.3 eV can differ, since a flatter band nearby can outweigh that state.", "The rest of the states lies in shells that aren't named, such as most elements' outer s, or in no orbital, as between the atoms. Most metals' empty p shells aren't projected on, so their neighbours' counts and shares take in part of that weight.", "The d shell of Pa is wide enough to take in part of the neighbours' states, so its weight in the filled states can be too high.", "These states are calculated without spin–orbit coupling, which would split Po 6p and Tl 6p, and could mix or swap the make-up of the band edges.", "The remaining notes are on the crystal's structure and ground state.", "Nearly all the compounds of Po from which the hull is built are copies of like elements' compounds, so a missing competing phase is likelier than usual.", "Few compounds of Pa have been made, so a missing competing phase is likelier than usual.", "Without spin–orbit coupling, the gap in r²SCAN+rVV10 of a compound of Pb, Bi or Po can be far wider than the real one, as it is in PbTe and Bi₂Te₃.", "With spin–orbit coupling a gap in r²SCAN+rVV10 is usually too narrow, so it needn't be nearer the real one than the gap without."], "structure": {"cell": {"a": 9.827, "b": 13.385, "c": 4.6}, "sites": [["Pa", "2a", 0, 0, 0], ["Tl", "2b", 0.5, 0, 0], ["Tl", "4f", 0.25, 0.25, 0.5], ["Po", "4h", 0.2198, 0, 0.5], ["Po", "4i", 0, 0.2255, 0]], "relaxed_in": "r²SCAN+rVV10", "starting_structure": "a guess, made by putting other elements into another crystal's structure, with its cell estimated from like compounds, by learned potentials and a fit to DFT's volumes"}, "values": {"filled_shells": {"Pa 6d": {"electrons_per_atom": 2.8, "centre_eV": -3.13, "lower_mark_eV": -10.8, "upper_mark_eV": -1.0}, "Pa 5f": {"electrons_per_atom": 1.6, "centre_eV": -1.28, "lower_mark_eV": -2.3, "upper_mark_eV": -0.5}, "Tl 6s": {"electrons_per_atom": 1.9, "centre_eV": -5.37, "lower_mark_eV": -6.4, "upper_mark_eV": -1.2}, "Tl 6p": {"electrons_per_atom": 1.1, "centre_eV": -3.6, "lower_mark_eV": -12.5, "upper_mark_eV": -1.3}, "Po 6p": {"electrons_per_atom": 4.1, "centre_eV": -2.28, "lower_mark_eV": -4.6, "upper_mark_eV": -0.9}}, "shares_within_0.3_eV_of_the_valence_band_top_percent": {"Po 6p": 41, "Pa 5f": 25, "Tl 6s": 20, "Pa 6d": 9, "Tl 6p": 4, "the rest": 2}, "shares_within_0.3_eV_of_the_conduction_band_bottom_percent": {"Pa 5f": 93, "Pa 6d": 3, "Tl 6p": 2, "Po 6p": 1, "the rest": 1}, "shares_of_the_highest_filled_state_percent": {"Pa 5f": 49, "Po 6p": 31, "Tl 6s": 18, "Tl 6p": 1, "the rest": 1}, "shares_of_the_lowest_empty_state_percent": {"Pa 5f": 94, "Tl 6p": 5, "the rest": 1}}, "ground_state": {"method": "r²SCAN+rVV10", "program": "our DFT code", "energy_above_hull_meV_per_atom": 22, "magnetic_order": "none"}, "notes_on_the_results": {"notes": ["The remaining notes are on the crystal's structure and ground state.", "Spin–orbit coupling takes the ground state's density of states at the Fermi level from 0.00 to 0.57 per eV per atom."]}, "run_times": {"this_property": ["Our DFT code, r²SCAN+rVV10 single point with density of states (8 atoms, 112 k-points, 588-point k-mesh for the density of states): 48 s on 16 vCPUs (Intel Xeon)."]}}